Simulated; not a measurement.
{"formula": "Na3AlF6", "space_group": "P2_1/c", "property": "the electronic and static permittivities, Born charges and optical vibrations at Γ", "method": {"name": "the dielectric response, starting from the crystal as relaxed in r²SCAN+D3", "program": "our DFT code", "run_in": "r²SCAN+D3", "as_run": ["Our DFT code calculated the response to a field and the vibrations at Γ by perturbation theory in r²SCAN+D3, for the relaxed crystal."], "by_quantity": ["birefringence: r²SCAN+D3, of the electrons alone, at long wavelengths; in size", "refractive index: r²SCAN+D3, of the electrons alone, at long wavelengths"], "in_general": "Perturbation theory gives the electronic permittivity and, except in most magnets, the Born charges. Where it can't take the ground state's functional, another stands in. Harmonic vibrations give the ions' part. Against measurements, r²SCAN's electronic permittivity was typically 5% off (HSE06's 2%), at worst 31% high or 66% low, and the top frequency 3%. Across 120 crystals, r²SCAN's static permittivity was typically 4% off below 20, and 21% above. Our DFT code gives the electrons' response and force constants. A repeat uses VASP. Our own scripts take slopes where runs give only forces or Berry phases, impose symmetry and sum rules, find the modes, and apply Gonze and Lee's formulas."}, "notes": ["Our DFT code calculated the response to a field and the vibrations at Γ by perturbation theory in r²SCAN+D3, for the relaxed crystal."], "values": {"electronic_permittivity": 1.84, "static_permittivity": 5.8, "refractive_index": 1.358, "birefringence": 0.001, "lowest_optical_vibration_at_Γ_in_cm⁻¹": 89, "highest_vibration_at_Γ_without_the_longitudinal_shift_in_cm⁻¹": 634, "highest_vibration_at_Γ_with_the_longitudinal_shift_in_cm⁻¹": 690}, "structure": {"cell": {"a": 5.32, "b": 5.561, "c": 9.292, "beta": 124.51}, "sites": [["Na", "2a", 0, 0, 0], ["Na", "4e", 0.2285, 0.0598, 0.7469], ["Al", "2d", 0.5, 0, 0.5], ["F", "4e", 0.1746, 0.1746, 0.4507], ["F", "4e", 0.2692, 0.7293, 0.4335], ["F", "4e", 0.3896, 0.0473, 0.2788]], "relaxed_in": "r²SCAN+D3", "starting_structure": "a measured one from the Crystallography Open Database"}, "notes_on_the_results": {"notes": ["Electronic permittivity ε∞, with the ions held: 1.84 along b, and from 1.84 to 1.85 in the plane of a and c, with a mean of 1.84. Well below the gap and above the vibrations, the mean gives a refractive index of 1.358, and the birefringence is 0.001.", "Born charges in e, as means over directions: Na1 +1.04, Na2 +1.06, Al +2.70, F1 −0.98 (principal values −1.22, −0.87 and −0.84), F2 −0.98 (principal values −1.25, −0.87 and −0.83), F3 −0.97 (principal values −1.23, −0.87 and −0.82).", "Static permittivity, with the ions free and the cell held: 4.90 along b, and from 4.92 to 7.52 in the plane of a and c, with a mean of 5.78. Of the 3.93 that the ions add to the mean, 0.91 comes from the vibration at 97 cm⁻¹ (kinetic energy 65% F, 22% Na and 13% Al), 0.50 from that at 184 cm⁻¹ (51% F and 47% Na) and 0.33 from that at 164 cm⁻¹ (64% Na and 29% F). The polar vibrations' mean frequency, weighted by what each adds and taken over inverse squares, is 155 cm⁻¹. That leaves out those under 97 cm⁻¹, which together add only 0.08.", "Optical vibrations at Γ, without the longitudinal shift, run from 89 to 634 cm⁻¹, and number 57. The lowest one's kinetic energy is 59% F, 27% Na and 14% Al, and the highest one's 64% Al and 36% F. With the field that a long polar wave brings, the highest frequency in any direction is 690 cm⁻¹."]}, "run_times": {"this_calculation": ["Our DFT code, r²SCAN+D3 DFPT Γ-point phonons, permittivity and Born charges with their ground state (20 atoms, 36 k-points): 2.5 min on 16 vCPUs (AMD EPYC)."]}}